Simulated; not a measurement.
{"what": "The passage of one Ru atom through monolayer 1T-PtS₂ with two S vacancies, one in each face and as close as they can be.", "series": ["Metals through monolayer 1T-PtS₂ with two S vacancies, one in each face and as close as they can be (the metal changes)", "Ru through openings in monolayer 1T-PtS₂ (the opening changes)", "Ru through sheets with two chalcogen vacancies, one in each face and as close as they can be (the sheet changes)"], "method": "Plane-wave PAW DFT in our DFT code, with a smooth cutoff about 570 eV, Gaussian smearing of 0.01 eV, a dipole correction and a search for lower electronic states at each minimum and top. Structures, and every value that names no other method, are from r²SCAN+rVV10 on Γ alone, at its own lattice constant. The values of HSE06+rVV10, rev-vdW-DF2, RPBE are single points at those structures, and not their own minima or saddles. HSE06's rVV10 has our DFT code's own fitted damping. RPBE has no dispersion. Each value under energies includes the change that r²SCAN+rVV10 gave on a Γ-centred 3×3 k-mesh. The periodic cell is neutral, with one guest, and the sheet free-standing, with no substrate, metal film or field. Energies are static, with no zero-point or thermal terms, and with collinear spin and no spin–orbit coupling.", "search": "The learned potential PET-MAD-S 1.6 proposed the structures: it dropped the atom on up to ten spots of each face (or of one, where they're alike) and put it at 16 random places in the sheet, all within 3.3 Å of the defect's middle, and relaxed 14 ways through, of which 3 had their minima relaxed in DFT. The minima and tops given here were then relaxed in r²SCAN+rVV10, with every atom free and the cell fixed, the tops by a climbing elastic band. The atom was also dropped into the widest channel in r²SCAN+rVV10 itself. The path is the lowest over all those hops, which may be joined through copies by symmetry. Hops that looked far lower than the highest weren't climbed. No path was tried on which the atom stays behind in place of one of the sheet's, so a lower route may exist.", "lab_check": "The barriers are unchecked, as we found no measured one for a metal's passage through a known opening. Against related measurements, mostly on supported sheets or bulk crystals, r²SCAN+rVV10 missed two of our marks. Taking a top under the free atom's energy plus 0.3 eV as passable, it gave 4 of 5 reported outcomes (3 of them inferred with DFT's help), but not the only one that was blocked, Au at bilayer silica. For K on graphene it gave a binding 46% (0.46 eV) stronger, and a height just over 7% lower, than those on graphite, against marks of 25% and 7%. It met our marks on 6 bond lengths in graphene's holes (1.2% off on average; 4 are EXAFS fits of N-doped carbon powders) and on adatoms' sites and magnetism (5 of 6 right, but not Co's site).", "known_errors": "The search can miss a lower path or minimum. A second one, with other random starts and twice the effort, moved 5 of 58 random cases' barriers by over 0.1 eV: one down by 0.4 eV (53%), and four up by 8 to 14%. Another learned potential led DFT to a barrier over 0.1 eV lower in 2 of 27 (by 4 to 5%), and to such a deeper minimum in 1 of 28 (by 7% of its binding). Cells about twice as large moved 10 barriers by 0.05 eV on average (1.5% of their mean, but 45% of the smallest), and their binding energies by up to 7%, though the cases that depend most on the k-mesh weren't among them. In 4 cases VASP, on the same structures, differed by up to 0.02 eV in the barrier (at most 8%) and up to 0.13 eV in the binding energy (29% of that one).", "definitions": "A minimum counts if the guest has pulled none of the sheet's atoms from its place and lies within 4.1 Å of the defect's axis, or else only where no other was found. A landing is the lowest such one that an atom dropped from that side relaxed into, which can lie within the sheet, or at which the proposed paths stopped at over 1.8 Å from the middle on that side, if the way from there has the same top. A barrier is the path's top over that landing, so it leaves out the energy to get away again afterwards. The binding energy is the free atom's and the empty sheet's, less that of the deepest minimum that counts, which needn't lie on the path. A height is over the sheet's middle plane, as that lies about the atom. The solid metal is hcp Ru.", "empty_sheet": {"cell": "Pt16S30", "unstrained_lattice_constant_A": 3.524, "faces_are_alike": true, "widest_straight_channel_radius_to_the_nuclei_A": 1.9, "cell_moment_muB": {"r²SCAN+rVV10": 0.0, "HSE06+rVV10": 0.0, "rev-vdW-DF2": 0.0, "RPBE": 0.0}, "highest_filled_and_lowest_empty_level_from_the_upper_vacuum_eV": {"r²SCAN+rVV10": [-6.14, -5.29], "HSE06+rVV10": [-6.33, -5.17]}, "about": "This is the lowest form that was found from starts near the plain cut. One whose atoms have hopped to other sites could be lower.", "largest_move_as_the_opening_relaxed_A": 0.17}, "free_atom_moment_muB": {"r²SCAN+rVV10": 4.0, "HSE06+rVV10": 4.0, "rev-vdW-DF2": 4.0, "RPBE": 4.0}, "outcome": "A trap lies on the path, out of which the atom has to climb about 2.1 eV in r²SCAN+rVV10, more than the barrier from above. In r²SCAN+rVV10 the cell's moment is 2 μB at the upper landing and 4 at the top, so the barrier assumes that the spin changes freely on the way. In r²SCAN+rVV10 the opening holds the atom 1.8 eV more tightly than the perfect sheet does, so getting away costs more than passing.", "energies": {"barrier_from_above_eV": {"r²SCAN+rVV10": 1.17, "HSE06+rVV10": 1.27, "rev-vdW-DF2": 0.84, "RPBE": 0.72}, "binding_energy_eV": {"r²SCAN+rVV10": 4.98, "HSE06+rVV10": 4.75, "rev-vdW-DF2": 4.85, "RPBE": 3.79}, "top_over_the_free_atom_eV": {"r²SCAN+rVV10": -3.8, "HSE06+rVV10": -3.47, "rev-vdW-DF2": -4.02, "RPBE": -3.07}, "deepest_minimum_over_the_solid_metal_eV": {"r²SCAN+rVV10": 1.7}, "top_over_the_solid_metal_eV": {"r²SCAN+rVV10": 2.87}, "deepest_minimum_over_an_adatom_on_the_perfect_sheet_eV": {"r²SCAN+rVV10": -1.77, "HSE06+rVV10": -2.09, "rev-vdW-DF2": -1.2, "RPBE": -1.09}, "top_over_an_adatom_on_the_perfect_sheet_eV": {"r²SCAN+rVV10": -0.6, "HSE06+rVV10": -0.81, "rev-vdW-DF2": -0.36, "RPBE": -0.37}}, "agreement": {"barrier_from_above": "The 4 functionals span 0.55 eV (47% of r²SCAN+rVV10's value), and agree on the sign.", "binding_energy": "The 4 functionals span 1.19 eV (24% of r²SCAN+rVV10's value), and agree on the sign.", "top_over_the_free_atom": "The 4 functionals span 0.95 eV (25% of r²SCAN+rVV10's value), and agree on the sign."}, "landing_from_above": {"height_A": 1.49, "nearest_neighbours_A": {"Pt": [2.5, 2.5, 2.53]}, "guest_hirshfeld_moment_muB": 1.99, "guest_bader_charge_e": 0.48, "largest_move_of_a_sheet_atom_A": 0.14, "cell_moment_muB": {"r²SCAN+rVV10": 2.0, "HSE06+rVV10": 2.0, "rev-vdW-DF2": 2.0, "RPBE": 2.0}, "highest_filled_and_lowest_empty_level_from_the_upper_vacuum_eV": {"r²SCAN+rVV10": [-5.53, -4.83], "HSE06+rVV10": [-6.13, -4.69]}}, "top_of_the_path": {"height_A": 1.86, "nearest_neighbours_A": {"S": [2.35, 2.4], "Pt": [2.46]}, "guest_hirshfeld_moment_muB": 2.67, "guest_bader_charge_e": 0.68, "sheet_bonds_opened": ["Pt–S from 2.41 to 3.44 Å"], "largest_move_of_a_sheet_atom_A": 0.83, "cell_moment_muB": {"r²SCAN+rVV10": 4.0, "HSE06+rVV10": 4.0, "rev-vdW-DF2": 2.0, "RPBE": 2.0}, "highest_filled_and_lowest_empty_level_from_the_upper_vacuum_eV": {"r²SCAN+rVV10": [-5.64, -5.15], "HSE06+rVV10": [-5.98, -4.97]}, "energy_of_bending_the_sheet_alone_eV": 1.74}, "lower_minimum_with_an_atom_of_the_sheet_out_of_its_place": {"under_the_deepest_that_counts_eV": 0.81, "height_A": -0.12, "from_the_axis_A": 1.88, "nearest_neighbours_A": {"S": [2.31, 2.34, 2.37, 2.44], "Pt": [2.41]}, "sheet_bonds_opened": ["Pt–S from 2.41 to 3.38 Å", "Pt–S from 2.41 to 4.79 Å", "Pt–S from 2.35 to 3.30 Å", "Pt–S from 2.35 to 3.35 Å"], "sheet_bonds_made": ["Pt–Pt from 3.18 to 2.54 Å", "Pt–Pt from 3.39 to 2.56 Å"]}, "path": {"about": "From above to below, in r²SCAN+rVV10, without the finer mesh. Energies count from the landing from above, and the images' include the smearing's entropy.", "steps": [{"minimum_eV": 0.0, "height_A": 1.49, "nearest_neighbours_A": {"Pt": [2.5, 2.5, 2.53]}}, {"hop": "climbed", "top_eV": 1.24, "images_height_A": [1.49, 1.37, 1.51, 1.86, 1.74], "images_eV": [0.0, 0.5, 1.02, 1.24, 0.85], "images_cell_moment_muB": [2.0, 4.0, 4.0, 4.0, 0.0]}, {"minimum_eV": 0.85, "height_A": 1.74, "nearest_neighbours_A": {"S": [2.2, 2.21], "Pt": [2.41]}}, {"hop": "a copy of another by symmetry", "top_eV": 0.92, "images_height_A": [1.74, 1.51, 1.09, 0.61, 0.12], "images_eV": [0.85, 0.92, 0.49, -0.11, -0.81], "images_cell_moment_muB": [0.0, 0.0, 0.0, 2.0, 2.0]}, {"minimum_eV": -0.81, "height_A": 0.12, "nearest_neighbours_A": {"S": [2.31, 2.34, 2.37, 2.44], "Pt": [2.41]}}, {"hop": "climbed", "top_eV": 0.34, "images_height_A": [0.12, 0.27, 0.21, 0.28, 0.28], "images_eV": [-0.81, -0.34, 0.34, 0.23, 0.1], "images_cell_moment_muB": [2.0, 2.0, 0.0, 0.0, 0.0]}, {"minimum_eV": 0.1, "height_A": 0.28, "nearest_neighbours_A": {"S": [2.18, 2.21, 2.31], "Pt": [2.28, 2.77]}}, {"hop": "climbed", "top_eV": 1.14, "images_height_A": [0.28, -0.05, -1.09, -1.09, -0.81, -0.81], "images_eV": [0.1, -0.31, 0.49, 1.04, 1.14, 1.14], "images_cell_moment_muB": [0.0, 0.0, 0.0, 0.0, 0.0, 0.0], "its_dips_relaxed": [{"minimum_eV": -0.81, "height_A": -0.12, "nearest_neighbours_A": {"S": [2.31, 2.34, 2.37, 2.44], "Pt": [2.41]}}]}, {"minimum_eV": 1.14, "height_A": -0.81, "nearest_neighbours_A": {"S": [2.2, 2.31, 2.33], "Pt": [2.62, 2.65, 2.79]}}, {"hop": "climbed", "top_eV": 1.14, "images_height_A": [-0.81, -0.81, -0.88, -1.06, -1.06, -1.07, -0.66, -0.12], "images_eV": [1.14, 1.14, 0.86, 1.03, 0.85, 0.67, -0.16, -0.81], "images_cell_moment_muB": [0.0, 0.0, 0.0, 0.0, 0.0, 0.0, 2.0, 2.0], "its_dips_relaxed": [{"minimum_eV": 0.85, "height_A": -0.88, "nearest_neighbours_A": {"S": [2.24, 2.24, 2.35], "Pt": [2.57, 2.6, 2.63]}}]}, {"minimum_eV": -0.81, "height_A": -0.12, "nearest_neighbours_A": {"S": [2.31, 2.34, 2.37, 2.44], "Pt": [2.41]}}, {"hop": "climbed", "top_eV": 0.92, "images_height_A": [-0.12, -0.61, -1.09, -1.51, -1.74], "images_eV": [-0.81, -0.11, 0.49, 0.92, 0.85], "images_cell_moment_muB": [2.0, 2.0, 0.0, 0.0, 0.0]}, {"minimum_eV": 0.85, "height_A": -1.74, "nearest_neighbours_A": {"S": [2.2, 2.21], "Pt": [2.41]}}, {"hop": "a copy of another by symmetry", "top_eV": 1.24, "images_height_A": [-1.74, -1.86, -1.51, -1.37, -1.49], "images_eV": [0.85, 1.24, 1.02, 0.5, 0.0], "images_cell_moment_muB": [0.0, 4.0, 4.0, 4.0, 2.0]}, {"minimum_eV": 0.0, "height_A": -1.49, "nearest_neighbours_A": {"Pt": [2.5, 2.5, 2.53]}}], "crosses_this_far_from_the_axis_A": 2.1, "higher_paths_tops_eV": [1.69, 1.86]}, "structures": {"about": "Cartesian positions in Å, from r²SCAN+rVV10, of the guest and of 24 of the sheet's atoms about its way.", "cell": [[14.094, 0.0, 0.0], [-7.047, 12.206, 0.0], [0.0, 0.0, 16.0]], "empty": ["Pt -0.80 1.38 0.00", "S -0.84 3.47 1.19", "S -2.58 2.47 -1.19", "Pt 2.62 -4.54 0.00", "Pt 0.80 -1.38 0.00", "S 2.58 -2.47 1.19", "S 0.84 -3.47 -1.19", "Pt 2.59 1.50 -0.08", "S 4.33 0.50 1.22", "S 2.55 -0.49 -1.29", "Pt 0.87 4.53 -0.05", "S 2.60 3.50 1.22", "S 0.85 2.45 -1.29", "Pt 4.35 -1.51 -0.05", "S 4.38 -3.56 -1.29", "S 4.42 2.55 -1.22", "Pt -4.35 1.51 0.05", "S -2.55 0.49 1.29", "S -4.33 -0.50 -1.22", "Pt -0.87 -4.53 0.05", "S 0.89 -5.57 1.29", "Pt -2.59 -1.50 0.08", "S -0.85 -2.45 1.29", "S -2.60 -3.50 -1.22"], "landing_from_above": ["Ru 0.92 0.53 1.49", "Pt -0.89 1.46 0.03", "S -0.87 3.52 1.20", "S -2.68 2.53 -1.26", "Pt 2.63 -4.56 -0.01", "Pt 0.82 -1.50 0.03", "S 2.61 -2.51 1.20", "S 0.85 -3.58 -1.26", "Pt 2.66 1.53 -0.04", "S 4.37 0.50 1.24", "S 2.56 -0.49 -1.24", "Pt 0.87 4.54 -0.03", "S 2.62 3.54 1.24", "S 0.85 2.46 -1.24", "Pt 4.37 -1.52 -0.03", "S 4.39 -3.56 -1.28", "S 4.49 2.59 -1.29", "Pt -4.39 1.52 0.04", "S -2.60 0.50 1.29", "S -4.34 -0.50 -1.22", "Pt -0.88 -4.56 0.04", "S 0.89 -5.59 1.27", "Pt -2.59 -1.50 0.08", "S -0.87 -2.50 1.29", "S -2.60 -3.51 -1.22"], "top_of_the_path": ["Ru 1.07 -0.94 1.61", "Pt -0.76 1.36 0.02", "S -0.85 3.51 1.24", "S -2.58 2.48 -1.18", "Pt 2.63 -4.52 0.07", "Pt 0.46 -1.27 -0.76", "S 2.78 -2.54 1.44", "S 0.89 -3.52 -1.27", "Pt 2.57 1.46 -0.05", "S 4.32 0.48 1.24", "S 2.55 -0.48 -1.38", "Pt 0.88 4.52 -0.02", "S 2.60 3.48 1.24", "S 0.85 2.46 -1.26", "Pt 4.35 -1.53 -0.02", "S 4.37 -3.57 -1.23", "S 4.41 2.55 -1.21", "Pt -4.35 1.51 0.06", "S -2.54 0.48 1.28", "S -4.35 -0.49 -1.22", "Pt -0.84 -4.53 0.03", "S 0.88 -5.57 1.30", "Pt -2.59 -1.48 0.04", "S -0.80 -2.40 1.22", "S -2.59 -3.51 -1.24"]}, "run_times": ["relaxation with r²SCAN+rVV10 in our DFT code (3 atoms): 8 s on 8 vCPUs (AMD EPYC).", "starting structures, relaxed by the learned potential PET-MAD-S 1.6 (46 atoms): 41 s on 4 vCPUs (AMD EPYC).", "r²SCAN+rVV10 relaxations in our DFT code, with searches for lower electronic states, 33 runs (46 to 47 atoms): 76 to 597 s each on 16 vCPUs (AMD EPYC).", "a search for resting places and paths, by the learned potential PET-MAD-S 1.6 (47 atoms): 593 s on 8 vCPUs (Intel Xeon).", "r²SCAN+rVV10 climbing elastic band in our DFT code, with a search for lower electronic states at its top, 9 runs (47 atoms): 813 to 2,307 s each on 16 vCPUs (AMD EPYC).", "single points in our DFT code, with searches for lower electronic states, by r²SCAN+rVV10, rev-vdW-DF2, RPBE, 4 runs (1 to 47 atoms): 85 to 825 s each on 16 vCPUs (AMD EPYC).", "HSE06+rVV10 single point in our DFT code, started from r²SCAN+rVV10's, with searches for lower electronic states, 4 runs (1 to 47 atoms): 16 to 50 s each on one H200.", "single points in our DFT code, with searches for lower electronic states, by r²SCAN+rVV10 (46 atoms): 130 s on 16 vCPUs (AMD EPYC).", "r²SCAN+rVV10 relaxation of the solid metal in our DFT code (2 atoms): 18 s on 8 vCPUs (AMD EPYC)."]}